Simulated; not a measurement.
{"formula": "WCo3", "space_group": "P6_3/mmc", "property": "dilute substitutional solute", "of": {"solute": "Pd"}, "method": {"name": "r²SCAN supercell, relaxed in a fixed cell and corrected for its strain", "program": "dft", "known_error": "In pure non-magnetic metals, plain r²SCAN missed 22 measured heats of solution by 0.13 eV on average and up to 0.5, 32 changes of volume by 0.6 Å³ and up to 3.8, with transition metals' the worst, and 18 bindings with a vacancy by 0.07 eV and up to 0.2, and all three heats at saturation were 0.3 to 0.7 eV too high; no compound was checked; no magnet was checked in this functional."}, "notes": ["One atom of Pd took the place of one of Co or W in an antiferromagnetic supercell of 64 atoms that repeats every 9.7 Å, and the atoms were relaxed in the fixed cell. Each of three unlike sites was calculated.", "The values leave out spin–orbit coupling.", "The remaining notes are on the crystal's structure and ground state.", "r²SCAN puts the magnetic metals Cr, Fe and Co too low in energy beside many of their compounds, so one that has been made can seem unstable, most of all where that element is among its competing phases.", "A non-collinear magnetic order, of which none was calculated, may be lower.", "r²SCAN can give a metal moments that are too large, or that the real one lacks, and can choose the wrong order."], "caution": "The crystal's structure or ground state is in some doubt; see the notes after the results.", "values": {"replaces": "Co", "heat_of_solution_from_its_element_eV": 0.28, "chemical_potential_of_the_replaced_atom_for_that_heat_from_its_element_eV": 0.0, "heat_of_solution_at_saturation_eV": 0.4, "change_of_volume_Å3_per_solute_atom": 5.3}, "structure": {"cell": {"a": 5.071, "c": 4.131}, "sites": [["W", "2c", "1/3", "2/3", 0.25], ["Co", "6h", 0.8373, 0.6746, 0.25]], "relaxed_in": "r²SCAN", "starting_structure": "a measured one from the Crystallography Open Database"}, "ground_state": {"method": "r²SCAN", "program": "dft", "energy_above_hull_meV_per_atom": 88, "magnetic_order": "antiferromagnetic"}, "notes_on_the_results": {"notes": ["Its heat of solution on Co is 0.28 eV, counted from fcc Pd (space group Fm-3m, ferromagnetic in r²SCAN, unlike the real metal; the moments lower that metal by about 10 meV per Pd atom). By these energies the host lies above a mixture of other phases, and so can't grow in equilibrium. The conditions that those would set stand in for its growth, with a chemical potential, counted from the element at 0 K, of 0.00 eV for Co. The heat would be 0.29 eV on Co and 1.32 eV on W. At saturation the heat on Co is 0.40 eV, with chemical potentials, counted from the elements at 0 K, of −0.12 eV for Pd and 0.00 eV for Co, in equilibrium with elemental Co, elemental W and solid WPd₈ from Alexandria. That heat depends on how stable solid WPd₈ really is, for which only a predicted structure was used. The higher the heat at saturation, the less dissolves. The host lies 88 meV per atom above its competing phases of other formulas, and is taken as level with them for the chemical potentials, which is a convention: setting them by the host and some of those phases could move a heat by many times that much.", "With the Pd on Co, relaxing moves the nearest atoms: 8 Co by 0.03 Å outwards on average; 4 W by 0.08 Å outwards. The Pd stays on the site, and as nearest neighbours has 8 Co at 2.50 to 2.62 Å and 4 W at 2.60 to 2.64 Å. By the cell's stress and the host's bulk modulus, each atom of Pd would swell the crystal by 5.3 Å³, or 46% of a mean atom's volume. For the fixed cell's strain, 0.02 eV has been taken off its energy there. The Pd itself has next to no moment. The cell has a net moment of 0.28 μB.", "On Co the Pd would change the volume by +5.2 Å³, has a moment of 0.10 μB, and has 8 Co at 2.50 to 2.62 Å and 4 W at 2.63 Å. On W it would change the volume by +2.8 Å³, has a moment of 0.23 μB, and has 12 Co at 2.54 to 2.57 Å.", "No site between the atoms was calculated. Each cell was relaxed again after the Pd had been pushed 0.3 Å off its place, so that no symmetry could hold it. That gained no more than 0.02 eV. A lower form may still have been missed. Zero-point motion and the entropy of vibrations are left out.", "The remaining notes are on the crystal's structure and ground state.", "In its magnetic order, a distortion strains the crystal by up to 0.6% and shifts atoms by up to 0.01 Å, which is averaged out in the structure that is given."]}, "run_times": {"this_property": ["Choice of a supercell: 3 s on 16 vCPUs (AMD EPYC).", "r²SCAN single point, 9 runs (spin-polarised): from 26 s (16 atoms, 864 k-points) to 3.0 min (64 atoms, 3×3×3 k-mesh) on 16 vCPUs (AMD EPYC), summing to 15 min.", "r²SCAN single point, 3 runs (64 atoms, 6×6×6 k-mesh, spin-polarised): 4.7 to 10 min each on 32 vCPUs (AMD EPYC), summing to 23 min.", "r²SCAN relaxation in a fixed cell, 9 runs (64 atoms, 3×3×3 k-mesh, spin-polarised): from 2.1 min (4 steps) to 7.1 min (6 steps) on 16 vCPUs (AMD EPYC), summing to 39 min.", "Together these used 27 vCPU-hours.", "Its runs, timed or not, include those on the perfect crystal, but not any shared ones behind its elements' energies and its competing phases."]}}